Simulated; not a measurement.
{"material": "amorphous SiO₂/largely crystalline HfO₂ with an oxide layer of 75% Ti and 25% Ga", "family": "dipole layers between amorphous silica and largely crystalline hafnia", "design": {"dopant": "Ga", "codopant": "Ti", "share": 75}, "added_cations_1e14_per_cm2": {"Ga": 1.81, "Ti": 5.44}, "method": "Learned potentials made this structure. NEP89 quenched the two films, and PET-MAD relaxed them, and then, with every mass set to 25 u, melted the middle of the stack at 5000 K, held it at 3200 K for 4.5 ps, cooled it to 1400 K in 9 ps and then to 100 K, and relaxed it. r²SCAN at 500 eV (PAW, Γ point, dipole correction) then relaxed it for up to 12 steps, towards 0.12 eV/Å. Atoms tagged 0 stayed where the potentials put them, and those tagged 2 moved as one body. The undoped stacks' and crystalline oxides' values were calculated beforehand in the DFT code, with the same PAW files. A threshold shift is the vacuum step of a blank, which is the same stack with a layer of HfO₂, less this stack's.", "check_against_measurements": "This method missed its check: for six elements, differences between mean shifts were 0.32 V off, where 0.25 was allowed and predicting no change gives 0.44. That supports a large change's direction, and not its size. The other quantities are unchecked. No measured shift was compared for Ga. Measured with Ti alone, in other stacks: about +0.25 V for 1 nm of its oxide (Maeng et al., Applied Physics Letters 96, 082905, 2010).", "limits": "There is no silicon channel, gate metal or fixed charge, and the layer was put at the interface by hand. The potentials have no explicit long-range electrostatics. PET-MAD's energies favour large dipoles more than r²SCAN's do, so it probably exaggerates differences between layers. The slab's free faces can set its gap. The melt's height is fixed by an assumed volume for each oxide, which the added thickness mostly repeats.", "note": "This is one small glass. Its step scatters from glass to glass by 0.6 to 1.2 V, depending on the layer, so only the mean of many is a prediction. A state's shares are as the DFT code divides it among the atoms, and another division would give other shares.", "zero_of_the_shifts": "The blank only adds HfO₂ to HfO₂, which should shift nothing, yet its vacuum step lies 0.26 ± 0.05 V from that of the stack with no layer, for an unknown cause. So the zero of these shifts is unsure by about that much, and those from the blank were mostly more negative than the measured ones.", "threshold_shift_of_all_cells_V": {"mean": 0.003, "standard_error": 0.065, "cells": 126, "mean_from_the_stack_with_no_layer": 0.259}, "r2SCAN": {"vacuum_step_hafnia_less_silica_eV": -1.403, "slab_gap_eV": 2.9, "highest_filled_state_shares": {"O": 0.96, "Si": 0.0, "Hf": 0.04, "Ga": 0.0, "Ti": 0.0}, "lowest_empty_state_shares": {"O": 0.2, "Si": 0.0, "Hf": 0.02, "Ga": 0.0, "Ti": 0.78}, "threshold_shift_V": -0.438, "largest_force_left_eV_per_angstrom": 0.202, "dopants": {"Ga": {"effective_coordination_number": 3.93, "oxygen_bond_angstrom": 1.848, "share_of_its_oxygens_on_Si": 0.25, "share_of_its_oxygens_on_Hf": 0.75}, "Ti": {"effective_coordination_number": 4.36, "oxygen_bond_angstrom": 1.856, "share_of_its_oxygens_on_Si": 0.42, "share_of_its_oxygens_on_Hf": 0.54}}, "Si_O_Si_bridges": 39, "oxygens_on_one_Si": 18, "O_O_bonds": 0}, "structure_from_the_learned_potentials": {"cell_angstrom": [10.5, 10.5, 29.0], "elements": "O Si O Si O O Si Si O Si O Si O O O O Si O O O O Si Si O O O Si O O O O O Si O O O O Si O O O O Si O O Si Si Si O O O Si O O Si O O O O O O Si Si O O O O O Si Si Si Si O Hf O O Hf O O O Hf Hf O O O Hf O Hf O Hf O O Hf O O O O Hf O O O O O Hf Hf O O Hf Hf O O Hf Hf O Hf O O Hf O O O O O O O O Hf O Hf O Hf O O O O O O Hf O O O Hf Hf Hf Ga O Ti O Ga O O Ti O O O O O Ti O O O Ti O O Ti O Ti", "tags": "00111000011111000101011110011001010101110110101111110011011000000000001111222222211212111121222212111111212122222222212111122221112212121111211111111111111111111111111", "positions_angstrom": [[10.264, 2.8, 5.494], [2.263, 7.018, 7.038], [3.443, 0.454, 15.224], [0.349, 2.465, 14.972], [3.787, 7.434, 11.018], [3.798, 2.827, 8.283], [10.419, 5.594, 7.534], [8.931, 3.667, 6.002], [3.517, 6.931, 6.035], [6.521, 5.021, 11.294], [4.048, 0.77, 9.928], [3.515, 2.307, 9.801], [7.006, 3.635, 10.644], [5.648, 9.267, 10.686], [2.628, 7.058, 8.619], [5.298, 7.05, 7.859], [6.586, 6.3, 8.451], [10.241, 9.546, 17.622], [7.691, 7.498, 8.516], [9.154, 6.678, 10.638], [1.378, 5.684, 6.855], [0.301, 10.478, 13.165], [4.781, 8.456, 11.761], [9.09, 2.314, 9.913], [1.983, 2.684, 10.232], [4.754, 1.205, 6.342], [3.985, 2.627, 6.679], [9.455, 9.107, 9.752], [2.656, 4.02, 12.616], [5.816, 10.239, 8.312], [1.142, 0.468, 6.124], [5.811, 7.689, 12.771], [9.658, 3.0, 8.564], [3.979, 9.524, 12.7], [2.437, 2.69, 6.13], [10.134, 4.361, 11.632], [10.167, 6.987, 8.31], [9.265, 5.711, 11.906], [5.19, 5.022, 12.223], [9.347, 2.044, 15.559], [7.506, 3.908, 5.216], [1.368, 8.288, 10.556], [5.558, 0.131, 9.845], [3.308, 9.922, 7.434], [8.0, 1.995, 12.439], [5.055, 7.336, 6.272], [0.495, 9.562, 10.075], [9.081, 7.6, 9.33], [6.286, 5.941, 9.994], [6.752, 1.09, 10.315], [0.423, 10.451, 11.485], [4.233, 3.709, 12.385], [1.452, 8.335, 6.53], [1.031, 9.946, 8.53], [2.431, 7.14, 10.2], [4.414, 3.038, 10.925], [5.306, 8.948, 6.048], [1.878, 5.675, 10.608], [7.711, 5.452, 12.314], [5.923, 6.235, 5.406], [10.247, 4.506, 8.716], [1.723, 9.815, 7.109], [6.281, 4.722, 5.978], [6.855, 5.044, 7.467], [4.933, 3.802, 6.05], [8.547, 2.899, 7.385], [9.44, 5.187, 6.312], [0.447, 2.175, 7.979], [0.943, 2.064, 6.409], [4.836, 10.209, 7.006], [2.302, 5.349, 16.312], [7.749, 2.231, 10.856], [3.066, 6.28, 17.418], [1.269, 2.702, 18.12], [0.652, 6.391, 23.72], [0.646, 8.833, 23.782], [9.401, 2.445, 23.359], [2.397, 6.44, 21.762], [4.147, 6.39, 23.719], [2.398, 1.193, 21.778], [2.397, 7.686, 23.351], [8.7, 8.707, 16.763], [6.191, 4.106, 17.442], [9.398, 9.165, 21.969], [0.634, 7.216, 19.086], [5.9, 2.445, 23.359], [8.364, 7.19, 18.055], [4.9, 2.909, 18.801], [1.228, 4.708, 17.404], [1.302, 9.161, 18.698], [5.895, 6.444, 21.761], [0.691, 1.52, 13.68], [0.65, 5.028, 22.244], [2.398, 3.911, 21.962], [7.649, 8.833, 23.784], [0.649, 3.59, 23.778], [8.635, 5.277, 15.477], [9.398, 7.689, 23.352], [7.563, 5.602, 20.092], [4.63, 1.03, 19.228], [6.924, 2.434, 15.599], [4.299, 5.44, 20.005], [4.782, 9.766, 17.294], [5.905, 6.714, 19.727], [4.148, 10.28, 22.26], [9.83, 2.098, 18.6], [9.401, 6.441, 21.765], [7.858, 1.15, 14.192], [7.65, 10.281, 22.262], [5.9, 3.916, 21.964], [7.65, 1.148, 23.737], [2.399, 2.443, 23.36], [0.648, 10.28, 22.26], [9.402, 3.911, 21.96], [7.652, 5.027, 22.241], [0.652, 1.146, 23.736], [4.147, 8.831, 23.78], [9.468, 5.93, 19.389], [4.15, 1.145, 23.735], [6.918, 2.04, 18.699], [7.556, 10.312, 17.135], [0.475, 10.273, 20.146], [0.61, 4.865, 20.04], [5.9, 9.169, 21.972], [7.652, 3.59, 23.774], [5.899, 1.197, 21.778], [5.898, 7.687, 23.351], [9.271, 10.299, 13.75], [8.105, 2.75, 17.298], [2.933, 3.528, 18.99], [4.148, 5.027, 22.243], [2.398, 9.166, 21.969], [5.857, 8.626, 19.445], [9.399, 1.192, 21.779], [5.91, 5.402, 15.153], [7.647, 6.393, 23.715], [5.559, 6.769, 17.679], [2.324, 5.827, 19.321], [7.891, 10.382, 20.073], [2.348, 8.888, 16.805], [4.148, 3.588, 23.776], [7.269, 5.788, 16.83], [5.136, 3.51, 15.473], [6.346, 10.459, 18.75], [1.281, 8.327, 15.352], [8.761, 4.578, 17.968], [5.915, 7.112, 14.491], [6.243, 10.47, 14.251], [9.457, 0.797, 19.874], [7.252, 7.619, 15.606], [2.079, 0.736, 18.222], [4.573, 9.844, 14.372], [4.525, 8.078, 15.206], [10.057, 7.691, 15.625], [9.972, 6.434, 13.16], [1.36, 2.224, 16.229], [3.334, 4.352, 15.655], [4.086, 7.996, 17.537], [4.383, 2.233, 16.975], [3.174, 8.002, 19.13], [4.839, 2.874, 13.626], [3.487, 0.565, 17.036], [1.63, 6.396, 15.25], [0.363, 4.049, 14.618], [10.201, 5.8, 14.816], [1.261, 9.377, 13.88], [1.418, 4.099, 11.281]]}, "structure_after_r2SCAN": {"cell_angstrom": [10.5, 10.5, 29.0], "elements": "O Si O Si O O Si Si O Si O Si O O O O Si O O O O Si Si O O O Si O O O O O Si O O O O Si O O O O Si O O Si Si Si O O O Si O O Si O O O O O O Si Si O O O O O Si Si Si Si O Hf O O Hf O O O Hf Hf O O O Hf O Hf O Hf O O Hf O O O O Hf O O O O O Hf Hf O O Hf Hf O O Hf Hf O Hf O O Hf O O O O O O O O Hf O Hf O Hf O O O O O O Hf O O O Hf Hf Hf Ga O Ti O Ga O O Ti O O O O O Ti O O O Ti O O Ti O Ti", "tags": "00111000011111000101011110011001010101110110101111110011011000000000001111222222211212111121222212111111212122222222212111122221112212121111211111111111111111111111111", "positions_angstrom": [[10.264, 2.8, 5.494], [2.263, 7.018, 7.038], [3.884, 0.752, 14.997], [0.764, 2.502, 14.677], [3.78, 7.46, 11.0], [3.798, 2.827, 8.283], [10.419, 5.594, 7.534], [8.931, 3.667, 6.002], [3.517, 6.931, 6.035], [6.638, 5.045, 11.347], [4.078, 0.82, 9.976], [3.544, 2.346, 9.794], [7.171, 3.603, 10.912], [5.655, 9.284, 10.586], [2.628, 7.058, 8.619], [5.298, 7.05, 7.859], [6.586, 6.3, 8.451], [10.817, 9.902, 16.991], [7.691, 7.498, 8.516], [9.183, 6.684, 10.629], [1.378, 5.684, 6.855], [0.522, 10.415, 13.062], [4.86, 8.442, 11.673], [9.125, 2.277, 9.895], [2.023, 2.687, 10.274], [4.754, 1.205, 6.342], [3.985, 2.627, 6.679], [9.437, 9.108, 9.721], [2.821, 3.94, 12.592], [5.816, 10.239, 8.312], [1.142, 0.468, 6.124], [6.045, 7.617, 12.408], [9.658, 3.0, 8.564], [4.198, 9.465, 12.74], [2.437, 2.69, 6.13], [10.145, 4.342, 11.573], [10.167, 6.987, 8.31], [9.362, 5.721, 11.889], [5.297, 5.045, 12.272], [9.81, 2.19, 15.386], [7.506, 3.908, 5.216], [1.324, 8.239, 10.533], [5.584, 0.184, 9.833], [3.308, 9.922, 7.434], [8.31, 1.744, 12.427], [5.055, 7.336, 6.272], [0.481, 9.527, 10.033], [9.079, 7.597, 9.318], [6.363, 5.844, 9.982], [6.768, 1.132, 10.343], [0.397, 10.432, 11.413], [4.377, 3.689, 12.276], [1.452, 8.335, 6.53], [1.031, 9.946, 8.53], [2.425, 7.117, 10.202], [4.518, 3.198, 10.751], [5.306, 8.948, 6.048], [1.917, 5.648, 10.656], [7.804, 5.562, 12.374], [5.923, 6.235, 5.406], [10.247, 4.506, 8.716], [1.723, 9.815, 7.109], [6.281, 4.722, 5.978], [6.855, 5.044, 7.467], [4.933, 3.802, 6.05], [8.547, 2.899, 7.385], [9.44, 5.187, 6.312], [0.447, 2.175, 7.979], [0.943, 2.064, 6.409], [4.836, 10.209, 7.006], [2.804, 5.51, 15.892], [7.866, 2.159, 10.928], [3.453, 6.461, 17.063], [1.849, 3.019, 17.679], [1.121, 6.858, 23.278], [1.116, 9.3, 23.339], [9.871, 2.912, 22.916], [2.867, 6.907, 21.319], [4.616, 6.857, 23.276], [2.868, 1.66, 21.335], [2.867, 8.153, 22.908], [9.351, 9.038, 16.016], [6.763, 4.493, 17.197], [9.867, 9.632, 21.526], [1.165, 7.705, 18.714], [6.37, 2.912, 22.917], [8.902, 7.683, 17.588], [5.537, 3.258, 18.352], [1.557, 4.836, 16.732], [1.786, 9.582, 18.186], [6.364, 6.911, 21.318], [0.942, 1.459, 13.442], [1.12, 5.494, 21.801], [2.868, 4.378, 21.52], [8.119, 9.3, 23.341], [1.118, 4.056, 23.335], [9.075, 5.037, 15.403], [9.868, 8.156, 22.909], [8.003, 6.148, 19.663], [5.249, 1.272, 18.608], [7.405, 2.702, 15.283], [4.744, 5.866, 19.649], [5.312, 9.947, 16.723], [6.336, 7.198, 19.321], [4.618, 10.746, 21.817], [10.402, 2.549, 18.202], [9.871, 6.908, 21.322], [8.162, 1.116, 14.282], [8.119, 10.748, 21.819], [6.37, 4.382, 21.522], [8.119, 1.614, 23.294], [2.869, 2.91, 22.917], [1.118, 10.746, 21.818], [9.872, 4.378, 21.518], [8.121, 5.494, 21.798], [1.122, 1.613, 23.294], [4.616, 9.298, 23.337], [9.943, 6.5, 19.022], [4.619, 1.612, 23.292], [7.536, 2.344, 18.163], [8.052, 10.559, 16.392], [0.938, 10.679, 19.667], [1.129, 5.386, 19.638], [6.369, 9.636, 21.53], [8.122, 4.057, 23.332], [6.369, 1.664, 21.335], [6.367, 8.154, 22.908], [9.657, 10.131, 14.042], [8.746, 3.29, 16.88], [3.529, 3.798, 18.492], [4.618, 5.494, 21.8], [2.867, 9.632, 21.526], [6.51, 9.077, 19.037], [9.869, 1.659, 21.336], [6.486, 5.613, 14.893], [8.116, 6.859, 23.272], [6.044, 7.102, 17.288], [2.828, 6.378, 19.056], [8.414, 10.817, 19.602], [2.815, 8.949, 16.31], [4.618, 4.055, 23.333], [7.813, 6.181, 16.573], [5.679, 3.751, 15.0], [6.994, 10.768, 18.144], [1.774, 8.229, 14.95], [9.321, 5.056, 17.803], [6.442, 7.225, 14.116], [6.563, 10.457, 14.026], [9.952, 1.261, 19.441], [7.88, 7.766, 15.117], [2.682, 0.998, 17.821], [4.903, 9.935, 14.338], [5.014, 8.052, 14.938], [10.64, 7.517, 15.511], [10.149, 6.44, 13.108], [1.879, 2.376, 15.831], [3.914, 4.576, 15.287], [4.504, 8.193, 16.974], [5.016, 2.59, 16.546], [3.748, 8.351, 18.674], [5.127, 2.782, 13.378], [4.171, 0.934, 16.774], [2.18, 6.414, 14.686], [0.718, 4.037, 14.142], [10.624, 5.707, 14.677], [1.568, 9.307, 13.547], [1.476, 4.067, 11.361]]}, "run_times": ["melt and quench of 2 cells with the learned potential PET-MAD, 64 runs (167 atoms): 2,525 to 5,817 s each on 4 vCPUs (AMD EPYC, Intel Xeon).", "r²SCAN relaxation, 128 runs (167 atoms): 104 to 1,191 s each on 16 vCPUs (AMD EPYC, Intel Xeon).", "HSE06 single point, 4 runs (167 atoms): 773 to 1,158 s each on 16 vCPUs (Intel Xeon)."]}